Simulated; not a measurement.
{"formula": "C16H8MnN10O4", "space_group": "P2_1/c", "property": "magnetic ordering temperature, exchange couplings and magnons", "method": {"name": "r²SCAN+rVV10 fit to collinear orders' energies, with a classical Monte Carlo", "program": "The DFT code and UppASD 6.0.2", "known_error": "On insulators in our tests, it came within a quarter of the measured ordering temperature for 8 of 17, and was mostly too high."}, "notes": ["These values belong to the calculated collinear order, which may well not be the real one, and another order would have others.", "The couplings are from the energies of collinear orders, with the relaxed crystal held. 9 runs were made, in cells of up to 156 atoms. The k-meshes have 6 to 12 points.", "The model leaves out anisotropy, which can hold a collinear order against a small gain.", "The Curie–Weiss temperature is much rougher than an ordering temperature, and can have the wrong sign where couplings compete.", "A coupling's neighbours are the number of such pairs that an atom of its first site has, on average.", "With the same couplings, quantum spins S would have mean-field and Curie–Weiss temperatures (S + 1)/S times as large as these classical ones.", "For Cr, Mn, Fe and Ni, r²SCAN's couplings are about 1.2 to 2.2 times too strong (judging by Alaei et al., arXiv:2504.15764). Classical spins order too low, which partly hides that in the temperature.", "The remaining notes are on the crystal's structure and ground state.", "Without a U, the gap in r²SCAN+rVV10 of a compound with moments on an open d shell can be several times too narrow.", "r²SCAN+rVV10 can choose the wrong magnetic order, or give one to a crystal that really has none."], "caution": "Some of these results are doubtful; see the notes after them.", "values": {"curie_temperature_K": null, "mean_field_temperature_K": null, "curie_weiss_temperature_K": -0.78, "model_keeps_the_order": false, "magnon_bandwidth_meV": null, "mean_spins_with_what_they_induce_μB": {"Mn": 5.0}, "chief_couplings": [{"pair": "Mn–Mn", "distance_Å": 5.32, "neighbours": 2, "J_meV": -0.05}, {"pair": "Mn–Mn", "distance_Å": 10.01, "neighbours": 4, "J_meV": -0.03}]}, "structure": {"cell": {"a": 5.317, "b": 10.514, "c": 17.037, "beta": 93.1}, "sites": [["Mn", "2a", 0, 0, 0], ["C", "4e", 0.0705, 0.1163, 0.7184], ["C", "4e", 0.1654, 0.2467, 0.1118], ["C", "4e", 0.2178, 0.1413, 0.6541], ["C", "4e", 0.2766, 0.1088, 0.363], ["C", "4e", 0.4196, 0.0642, 0.6321], ["C", "4e", 0.4149, 0.6023, 0.2341], ["C", "4e", 0.4468, 0.6111, 0.9322], ["C", "4e", 0.4894, 0.0487, 0.3337], ["O", "4e", 0.23, 0.6294, 0.5791], ["O", "4e", 0.3107, 0.0096, 0.926], ["N", "4e", 0.0556, 0.5991, 0.7294], ["N", "4e", 0.0988, 0.156, 0.3866], ["N", "4e", 0.1292, 0.1545, 0.0758], ["N", "4e", 0.3395, 0.6521, 0.9836], ["N", "4e", 0.3463, 0.6472, 0.2913], ["H", "4e", 0.166, 0.6251, 0.6322], ["H", "4e", 0.2128, 0.7178, 0.5625], ["H", "4e", 0.3221, 0.5506, 0.3829], ["H", "4e", 0.465, 0.0606, 0.9276]], "relaxed_in": "r²SCAN+rVV10", "starting_structure": "a measured one from the Crystallography Open Database"}, "ground_state": {"method": "r²SCAN+rVV10", "program": "dft", "energy_above_hull_meV_per_atom": 382, "magnetic_order": "ferromagnetic", "kind_of_order_is_decided_in_this_method": false}, "notes_on_the_results": {"notes": ["They are fitted to E = −Σ J e·e over pairs of unit vectors, so a positive J favours parallel spins. There are 2 couplings, out to 10.0 Å, which take in those of longer bonds. The fit misses the energies by 0.01 meV per spin, where those energies span 0.21 meV per spin. One of the orders lies 0.20 meV per spin below the calculated order.", "All of one atom's couplings add up to: Mn −0.20 meV.", "Cooled in UppASD, the model ends in another collinear order, 0.20 meV per spin below this order. In that state the Mn–Mn pairs at 5.32 Å that are parallel in this order have a mean cosine of −1.00, and the Mn–Mn pairs at 10.01 Å that are parallel in this order have a mean cosine of −1.00.", "In a classical Monte Carlo (UppASD) the cooled state orders at 0.54 K, against 0.78 K in mean field. Since that state isn't the collinear order that was calculated, neither of its temperatures is given as a value. The order's stiffness depends on distant couplings, which stand in for all longer ones, so the Monte Carlo's figure is rough.", "The remaining notes are on the crystal's structure and ground state.", "The magnetic order is undecided, since the lowest states are too close to rank with confidence."]}, "run_times": {"this_property": ["r²SCAN+rVV10 single point, 9 runs (spin-polarised): from 14 s (78 atoms, 12 k-points) to 85 s (156 atoms, 6 k-points) on 16 vCPUs (Intel Xeon), summing to 6.8 min.", "UppASD, classical Heisenberg Monte Carlo temperature scan with the model's ground state (2 spins and 6 couplings per cell, supercells of some thousands of spins): 18 s on 16 vCPUs (Intel Xeon).", "Together these used 1.9 vCPU-hours."]}}